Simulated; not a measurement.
{"step": "Rh(acac)(cod)* + O* → Rh(cod)* + CH3C(O)2CHC(CH3)O*", "covered_by": "O*, 12 in the cell, or 7.6 a nm²", "abbreviations": {"acac": "acetylacetonate, C5H7O2", "cod": "1,5-cyclooctadiene, C8H12"}, "face": "Rh(111)", "about": "Part of a network of reactions for the thermal atomic layer deposition of Rh on itself. The slab was cut from the crystal at rev-vdW-DF2's lattice (a = 3.811 Å), and is 6.6 Å thick, with its lowest 50% of atoms held. In rev-vdW-DF2's tests of this slab with Cl, CO and an adatom, a finer k-mesh than the energies' moved an energy of adsorption by up to 0.01 eV (0.6%), a wider cell (where the site was the same) by 0.04 eV (2.1%), and more held layers by 0.06 eV (3.0%), where the percentages are of those energies' mean size. The clean slab has no moment in rev-vdW-DF2, but r²SCAN+rVV10 has a magnetic state that is 3 meV an atom lower, which isn't used.", "method": "Plane-wave PAW DFT in our DFT code. rev-vdW-DF2 made the structures and vibrations, from starts that learned potentials proposed, and r²SCAN+rVV10, optB88-vdW and RPBE are single points on those structures. optB88-vdW is close kin to rev-vdW-DF2, so their agreement shows little. RPBE has no dispersion, so it binds large fragments too weakly, to the slab and to each other. A star marks what is adsorbed. Energies are electronic, with no zero-point energy unless they say so. PET-MAD ran with D3 dispersion. The slab is Rh100, with its lowest 50 atoms held, in a cell of 1.57 nm² by 25 Å, with a dipole correction. Its k-mesh is 2×2 shifted for structures and 3×3 for energies, which are extrapolated from a Gaussian smearing of 0.2 eV. Each energy had a search for lower electronic states. rev-vdW-DF2's also tested for a magnet, and the other methods have spin only where it found one. In a bond or a structure the slab's atoms are marked (s) and the layer's (l), and z is from the slab's highest atom under the layer alone. Atoms count as bonded within 1.22 times the sum of their covalent radii plus 0.1 Å, and hollows of different stacking aren't told apart. Wavenumbers are with the slab held still, so by the reduced mass the stretch of a bond to one of its atoms is too low, by up to about half where that atom is much the lighter. The layer is held still too, so the stretch of a heavy atom's bond to one of its light atoms can be several times too low. The layer's copies are spectators, and whatever the equation names is added to them. Every structure has that same count, which stay whole on the slab but are arranged anew, and its energy is taken against the layer alone, as its own search arranged it, which needn't be the lowest way. What is added can squeeze the spectators into the rest of a small cell, which can cost more than on a wide face at this coverage. Only a metal atom that is added, bare or in a complex, may bond to spectators, and not if one of its ligands is their like. Any other bond to one counts as another species, and so as another step. Whether such a layer would form, or last at a process's temperature, isn't tested here. Each reactant and product is at its lowest found, in a cell of its own with the whole layer. But Rh(acac)(cod)* was sought by landing the free molecule, so a lower form may lie behind a barrier. A path may pass through such a form, and the values still count from the given one.", "the_layer_alone_in_rev-vdW-DF2": {"copies_by_their_bonds": {"O to 3 Rh": 12}}, "search": "The learned potential PET-MAD began 64 scans, tried tops in 96 further arrangements of the spectators, and refined the lowest. DFT tried 2 of its lowest paths, and a lower one may exist. Moves between sites, of the spectators too, are taken to be faster than the step.", "known_errors": ["Against 15 barriers of small molecules on Ru, Rh, Ir and NiAl, derived from measurements (three are those of functionals that match molecular beams, one of them RPBE), the mean absolute error was 0.41 eV (46% of the mean size) in rev-vdW-DF2, 0.50 (55%) in r²SCAN+rVV10, 0.35 (39%) in optB88-vdW and 0.16 (18%) in RPBE. On average rev-vdW-DF2 put the 7 from the gas 0.56 eV (77%) too low, the 5 splittings on the surface 0.29 eV (31%) too low and the 3 recombinations 0.28 eV (22%) too high. In rev-vdW-DF2, 29 differences between them of over 0.2 eV (0.87 on average) were 58% off, and 86% had the right sign. So rev-vdW-DF2 missed our pass mark (0.2 eV and 25%, with differences under 50% off and 85% right in sign). RPBE met it. Trends between faces are barely tested. No measured case had a halogen, a precursor or a large ligand, or was on Mo or a silicide.", "In all 26 whole reactions that were checked against tabulated enthalpies (of metal halides, carbonyls and RuO₄), all four methods put the way from the gaseous precursor to the film too far uphill, by a mean 1.6 to 1.9 eV a molecule (47% to 57% of the mean size). Their spread doesn't show this error, and how it's shared among the steps is unknown.", "That check is of clean faces. Among spectators only two values were checked, water's binding among O on Ru and CO's barrier to burning among O on Rh (with 0.44 of a layer, against the measured 0.5), and the mean absolute error was 0.18 eV (20% of the mean size) in rev-vdW-DF2, 0.33 (37%) in r²SCAN+rVV10, 0.18 (21%) in optB88-vdW and 0.27 (30%) in RPBE. These are too few for a pass.", "A lower arrangement may exist. A fragment that is no step's reactant has seldom had such a start.", "Of 161 random states and tops on covered faces, a search twice as long from another seed found one lower by over 0.1 eV for 29 (18%), by 1.12 eV at most, and only a higher one for 25. It found one for 1 of the 2 that had none.", "In 14 random cases with no spin in the narrower cells, VASP's r²SCAN+rVV10 gave the saddles' heights over their two ends within 0.008 eV of this program's on average (1.0% of their mean size), and 0.04 eV at worst."], "outcome": "The top is a saddle that was converged on DFT's forces, with a negative curvature along its mode. DFT relaxations from its two sides gave the structures before and after it. Those could stop at 0.05 eV/Å, so either may be a shelf and no true minimum. It's the highest point of a path of several stages, not all of which DFT followed.", "top_above_the_reactants_eV": {"covered": {"rev-vdW-DF2": 1.74, "r²SCAN+rVV10": 1.7, "optB88-vdW": 1.78, "RPBE": 2.12, "range": "0.42 eV, 23% of their mean size (0.08 eV without RPBE)"}, "clean": {"rev-vdW-DF2": 1.28, "r²SCAN+rVV10": 1.39, "optB88-vdW": 1.22, "RPBE": 1.15}}, "rates": {"about": "By transition-state theory, at kT/h over the highest in free energy of the top and the two sides, with no tunnelling, diffusion or count of equivalent paths. Where two fragments meet, a constant is per site, and is to be multiplied by both coverages. The adsorbate's atoms vibrate harmonically on a rigid slab, with imaginary modes and those under 50 cm⁻¹ raised to that, which understates the entropy of what is loosely bound. They leave out the layer's own vibrations and the entropy of its arrangements. The products apart have no energy here, so no rise to them is counted.", "°C": [200, 300, 400], "forward": {"rev-vdW-DF2_zero_point_change_to_the_top_eV": -0.03, "rev-vdW-DF2_prefactor_over_the_top_at_300_°C_per_s": "7.7e+11", "log10_rate_constant_per_s": {"rev-vdW-DF2": [-6.3, -3.1, -0.9], "r²SCAN+rVV10": [-6.0, -2.8, -0.7], "optB88-vdW": [-6.8, -3.6, -1.3], "RPBE": [-10.4, -6.5, -3.8], "range": [4.4, 3.7, 3.1], "range_without_RPBE": [0.8, 0.8, 0.6]}}}, "in_rev-vdW-DF2": {"apart": {"Rh(acac)(cod)*": "Rh to 1 Rh; C to 1 Rh; O to 1 Rh; Rh to a spectator's O", "O*": "O to 3 Rh"}, "along_the_path": {"before": {"eV_against_the_top_on_the_structures_mesh": -0.29, "parting_Rh1–O7_Å": 2.09, "forming_C10–O36_Å": 2.81, "bonded": "Rh to 1 Rh; C to 1 Rh (×2); O to 1 Rh (×2); O to 3 Rh"}, "top": {"eV_against_the_top_on_the_structures_mesh": 0.0, "parting_Rh1–O7_Å": 2.09, "forming_C10–O36_Å": 2.25, "bonded": "Rh to 1 Rh; C to 1 Rh (×2); O to 1 Rh (×2); O to 2 Rh"}, "after": {"eV_against_the_top_on_the_structures_mesh": -0.85, "parting_Rh1–O7_Å": 2.08, "forming_C10–O36_Å": 1.38, "bonded": "Rh to 1 Rh; C to 1 Rh (×2); O to 1 Rh (×3)"}}, "at_the_top": {"bonds_to_the_slab_Å": {"Rh1–Rh(s)": [3.1], "C6–Rh(s)": [2.19], "O7–Rh(s)": [2.13], "C8–Rh(s)": [2.16], "O15–Rh(s)": [2.15], "O36–Rh(s)": [1.94, 2.03]}, "own_bonds_Å": {"C2–C6": 1.51, "Rh1–O7": 2.09, "C6–O7": 1.37, "C6–C8": 1.46, "C8–C10": 1.46, "C10–C11": 1.5, "Rh1–O15": 2.2, "C10–O15": 1.3, "Rh1–C16": 2.1, "Rh1–C18": 2.12, "C16–C18": 1.42, "C18–C20": 1.51, "C20–C23": 1.54, "Rh1–C26": 2.17, "C23–C26": 1.52, "Rh1–C28": 2.11, "C26–C28": 1.41, "C28–C30": 1.51, "C16–C33": 1.52, "C30–C33": 1.54}, "bader_charge_e": -0.5, "bader_charges_e": {"Rh1": 0.6, "C2": 0.02, "C6": 0.51, "O7": -1.01, "C8": -0.1, "C10": 0.78, "C11": 0.04, "O15": -1.08, "C16": -0.07, "C18": -0.07, "C20": 0.05, "C23": 0.05, "C26": -0.08, "C28": -0.07, "C30": 0.05, "C33": 0.05, "O36": -0.74}, "work_function_eV": {"the_layer_alone": 6.37, "with_it": 4.6}, "wavenumbers_cm-1": "255i 46 54 57 76 94 103 127 150 166 177 191 195 210 225 240 244 255 264 284 303 334 348 363 381 386 397 440 447 471 475 499 506 537 554 578 634 676 680 776 784 808 817 821 860 868 870 881 926 953 958 961 975 976 983 987 998 999 1055 1069 1105 1139 1156 1167 1185 1198 1205 1214 1223 1279 1283 1310 1312 1318 1339 1349 1350 1354 1377 1399 1411 1416 1418 1424 1427 1438 1445 1464 1474 2899 2906 2909 2925 2926 2953 2956 2963 2967 2994 3004 3010 3014 3017 3026 3042 3055 3066 3069", "to_the_nearest_spectators_Å": ["H27–O(l) 2.17", "H3–O(l) 2.29", "H24–O(l) 2.36"], "structure_Å": "Rh1 0.00 0.00 2.72; C2 1.23 -3.91 2.89; H3 2.28 -3.85 2.60; H4 0.88 -4.95 2.82; H5 1.15 -3.58 3.94; C6 0.37 -2.97 2.08; O7 0.89 -1.72 1.94; C8 -1.07 -3.22 2.11; H9 -1.34 -4.19 2.54; C10 -1.98 -2.13 2.48; C11 -2.77 -2.25 3.75; H12 -3.56 -1.49 3.76; H13 -3.22 -3.25 3.82; H14 -2.10 -2.11 4.61; O15 -1.83 -0.96 1.94; C16 1.41 -0.09 4.27; H17 1.77 -1.13 4.26; C18 1.91 0.76 3.25; H19 2.64 0.31 2.55; C20 1.95 2.26 3.33; H21 2.17 2.65 2.33; H22 2.79 2.59 3.97; C23 0.61 2.85 3.81; H24 0.48 3.85 3.39; H25 0.60 2.96 4.91; C26 -0.57 1.99 3.38; H27 -1.20 2.42 2.60; C28 -1.15 0.99 4.18; H29 -2.19 0.74 3.96; C30 -0.66 0.60 5.56; H31 -0.99 1.34 6.31; H32 -1.15 -0.35 5.83; C33 0.87 0.40 5.61; H34 1.12 -0.33 6.39; H35 1.38 1.34 5.89; O36 -3.83 -2.67 1.32; Rh(s) -0.28 1.12 -0.17; Rh(s) -0.38 -3.47 0.07; Rh(s) 0.99 -1.20 -0.12; Rh(s) -1.64 -1.12 -0.19; Rh(s) -4.31 -1.28 -0.07; Rh(s) -3.02 -3.52 -0.23; O(l) -2.84 2.67 1.20; O(l) 3.53 -2.60 1.15; O(l) -0.18 4.19 1.15"}}, "notes": ["Some of the clean face's values are from a cell of another width."], "doubts": ["Some of these results are doubtful; see the notes after them."], "notes_on_the_results": {"doubts": ["Past the top the new bond has formed, but the products are still joined. DFT didn't follow the rest of the way, so the barrier may be too low.", "On the clean face, past the top the new bond has formed, but the products are still joined. DFT didn't follow the rest of the way, so the barrier may be too low."]}, "run_times": ["a search for a fragment's layers with the learned potential PET-MAD (133 atoms): 1,316 s on 16 vCPUs (AMD EPYC).", "anneals by molecular dynamics, and relaxations with a learned potential, and not DFT (112 atoms): 91 s on one shared H100.", "relaxations with a learned potential, and not DFT (112 atoms): 1 s on one shared H100.", "rev-vdW-DF2 relaxation of a slab in our DFT code, 5 runs (112 atoms): 83 to 146 s each on 16 vCPUs (AMD EPYC, Intel Xeon).", "rev-vdW-DF2 single point on a slab in our DFT code, with a search for lower electronic states, 4 runs (112 to 148 atoms): 50 to 2,119 s each on 16 vCPUs (AMD EPYC, Intel Xeon).", "a search for a fragment's poses with the learned potential PET-MAD (135 atoms): 2,110 s on 16 vCPUs (AMD EPYC).", "a search for a step's saddles with the learned potential PET-MAD, 2 runs (136 to 148 atoms): 6,342 to 9,283 s each on 16 vCPUs (Intel Xeon).", "a search for a fragment's poses among spectators with the learned potential PET-MAD (147 atoms): 2,195 s on 16 vCPUs (AMD EPYC).", "rev-vdW-DF2 search for a saddle and its ends in our DFT code, with the learned potential PET-MAD choosing the steps (148 atoms): 22,923 s on 16 vCPUs (Intel Xeon).", "r²SCAN+rVV10 single point on a slab in our DFT code, with a search for lower electronic states, 2 runs (112 to 148 atoms): 305 to 376 s each on 16 vCPUs (AMD EPYC).", "optB88-vdW single point on a slab in our DFT code, with a search for lower electronic states, 2 runs (112 to 148 atoms): 109 to 218 s each on 16 vCPUs (AMD EPYC, Intel Xeon).", "RPBE single point on a slab in our DFT code, with a search for lower electronic states, 2 runs (112 to 148 atoms): 99 to 193 s each on 16 vCPUs (AMD EPYC, Intel Xeon).", "rev-vdW-DF2 force constants of an adsorbate by finite differences in our DFT code, 6 runs (148 atoms): 1,901 to 3,936 s each on 16 vCPUs (AMD EPYC, Intel Xeon)."]}